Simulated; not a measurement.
{"material": "amorphous B₂Si₂O₇ on monolayer MoTe₂", "family": "amorphous insulators on monolayer channels", "design": {"channel": "MoTe2", "host": "Si", "guest": "B", "share": 0.5, "nitrogen": 0}, "what": "one cell of amorphous B₂Si₂O₇", "formula": "B22O77Si22", "method": "Quenched from the melt with the learned potential PET-MAD, which also gave the vibrations, and relaxed with its cell in r²SCAN (our DFT code). The gap with vibrations is from one snapshot, so its difference from the gap at rest is noisy. A gap is at Γ. It passes over one filled level for every 20 anions, and up to as many empty ones that are spread over fewer than ten atoms. The optical permittivity is from r²SCAN in VASP.", "check_against_measurements": {"summary": "This method failed its check, against 20 barriers for holes by photoemission on MoS₂ and WS₂ of one or more layers. A change of insulator was 1.31 eV off (root mean square), where 0.5 was allowed and predicting no change gives 1.28. The values were 1.0 eV off, and the worst, one each of TiO₂ and ZnO, 2.5 eV. Three changes of channel on silica were 0.95 eV off, against 0.57. Six conduction edges by internal photoemission were from 0.4 eV too low to 1.4 eV too high. These figures are from before hydrogen was tethered to the anions in the melt. The channel's gap, which the barrier for electrons subtracts, is unchecked, as are the density, the permittivity and the bonds.", "properties": {}}, "caveats": ["By our own rule, a cell is partly crystallised if its cations' strongest Bragg peak is over half a perfect crystal's. Glassy ones have 0.15 to 0.4 of it, and some lie between.", "The hybrid's gaps of these glasses can miss those of real films by about 2 eV either way. Silica's is 9.9 eV against a measured 8.9 (Afanas'ev and Stesmans, 2000)."], "quench_ps": 14.1, "partly_crystallised": false, "density_g_cm3": 1.924, "optical_permittivity_zz": 2.06, "gap_ev": {"r2scan": 6.462, "hse06": 7.563, "dielectric_dependent_pbe0": 10.736, "dielectric_dependent_pbe0_with_vibrations": 10.384}, "cations": {"B": {"anions_around": 2.955, "median_bond_angstrom": 1.365}, "Si": {"anions_around": 4.0, "median_bond_angstrom": 1.614}}, "largest_force_left_ev_angstrom": 0.047, "structure_from_learned_potential": {"lattice_angstrom": [[12.079, 0.0, 0.0], [0.0, 12.079, 0.0], [0.0, 0.0, 12.079]], "sites_fractional": [["O", 0.6003, 0.0694, 0.6678], ["B", 0.2392, 0.8004, 0.3891], ["O", 0.7014, 0.3154, 0.0565], ["O", 0.87, 0.9573, 0.8881], ["B", 0.2387, 0.518, 0.0323], ["O", 0.3787, 0.4365, 0.3089], ["B", 0.2907, 0.0191, 0.7083], ["O", 0.3176, 0.557, 0.9592], ["O", 0.123, 0.7371, 0.0594], ["B", 0.7813, 0.418, 0.6894], ["O", 0.547, 0.9108, 0.5322], ["O", 0.485, 0.875, 0.9661], ["O", 0.8739, 0.1596, 0.5272], ["O", 0.2769, 0.7857, 0.4946], ["O", 0.7024, 0.3416, 0.6555], ["O", 0.3823, 0.3082, 0.4845], ["O", 0.266, 0.5006, 0.1392], ["O", 0.002, 0.9398, 0.2849], ["Si", 0.0222, 0.8624, 0.3912], ["Si", 0.0974, 0.9265, 0.6201], ["O", 0.3172, 0.9792, 0.0537], ["O", 0.0009, 0.9526, 0.7095], ["O", 0.8229, 0.234, 0.2746], ["O", 0.5719, 0.6896, 0.0208], ["O", 0.6635, 0.8119, 0.6555], ["B", 0.8852, 0.4536, 0.869], ["Si", 0.7773, 0.4246, 0.0696], ["O", 0.0419, 0.2794, 0.5005], ["B", 0.6815, 0.8318, 0.2463], ["B", 0.5811, 0.941, 0.228], ["O", 0.0669, 0.1398, 0.3397], ["Si", 0.4012, 0.496, 0.8733], ["O", 0.7071, 0.8234, 0.4647], ["B", 0.0382, 0.7018, 0.1172], ["Si", 0.2567, 0.0881, 0.0989], ["O", 0.1335, 0.4995, 0.994], ["O", 0.3584, 0.6485, 0.2706], ["Si", 0.5678, 0.5578, 0.0396], ["O", 0.244, 0.4799, 0.4786], ["Si", 0.3045, 0.3839, 0.4067], ["O", 0.2725, 0.0671, 0.8087], ["O", 0.7899, 0.1065, 0.7102], ["O", 0.5785, 0.7432, 0.8176], ["Si", 0.1027, 0.5336, 0.8653], ["O", 0.8025, 0.4212, 0.7994], ["Si", 0.7787, 0.4943, 0.4871], ["O", 0.1285, 0.7839, 0.3683], ["B", 0.2375, 0.3644, 0.8127], ["O", 0.4166, 0.5737, 0.7668], ["B", 0.6911, 0.0564, 0.7324], ["Si", 0.4788, 0.2197, 0.4592], ["O", 0.3952, 0.9831, 0.6825], ["O", 0.9398, 0.2377, 0.6728], ["O", 0.0102, 0.3448, 0.2904], ["O", 0.711, 0.8545, 0.955], ["Si", 0.3622, 0.8601, 0.018], ["B", 0.5913, 0.7421, 0.7076], ["O", 0.8287, 0.4877, 0.6131], ["O", 0.5199, 0.4878, 0.9341], ["O", 0.277, 0.8088, 0.926], ["O", 0.9284, 0.103, 0.1685], ["O", 0.0481, 0.9411, 0.4974], ["O", 0.8356, 0.4315, 0.1891], ["B", 0.6647, 0.2196, 0.1022], ["Si", 0.1807, 0.1452, 0.8697], ["O", 0.6533, 0.4444, 0.4946], ["O", 0.7524, 0.751, 0.2727], ["O", 0.1239, 0.6655, 0.8522], ["Si", 0.7933, 0.7428, 0.4005], ["O", 0.1386, 0.7992, 0.6379], ["O", 0.3476, 0.3744, 0.8426], ["B", 0.6459, 0.3493, 0.5566], ["Si", 0.877, 0.3565, 0.2898], ["B", 0.4496, 0.5981, 0.6626], ["O", 0.9174, 0.7856, 0.4179], ["O", 0.1442, 0.0519, 0.161], ["O", 0.221, 0.1649, 0.9954], ["O", 0.0584, 0.0871, 0.8691], ["O", 0.5016, 0.0161, 0.2183], ["O", 0.7819, 0.6182, 0.4435], ["O", 0.6951, 0.9475, 0.2492], ["B", 0.8313, 0.1563, 0.1909], ["Si", 0.4742, 0.1473, 0.2095], ["O", 0.5892, 0.2603, 0.5213], ["B", 0.2886, 0.5527, 0.5512], ["Si", 0.3763, 0.5289, 0.2128], ["O", 0.9601, 0.6693, 0.1718], ["O", 0.6955, 0.5279, 0.0578], ["O", 0.4908, 0.5267, 0.1448], ["Si", 0.5895, 0.7943, 0.9408], ["O", 0.2043, 0.0064, 0.6355], ["O", 0.2088, 0.3052, 0.358], ["O", 0.399, 0.5489, 0.5739], ["O", 0.4477, 0.1016, 0.5127], ["O", 0.0684, 0.8726, 0.9], ["O", 0.1819, 0.2663, 0.8113], ["O", 0.6834, 0.993, 0.8256], ["O", 0.875, 0.4311, 0.9789], ["B", 0.6389, 0.8468, 0.5493], ["B", 0.9608, 0.2319, 0.5586], ["B", 0.3463, 0.754, 0.2303], ["Si", 0.0352, 0.0601, 0.2377], ["O", 0.4947, 0.2062, 0.3274], ["O", 0.2214, 0.6297, 0.601], ["O", 0.3629, 0.7755, 0.1214], ["O", 0.5686, 0.8257, 0.2205], ["O", 0.7402, 0.1378, 0.1261], ["O", 0.3449, 0.156, 0.1745], ["O", 0.8454, 0.4114, 0.4069], ["B", 0.2115, 0.7384, 0.5774], ["B", 0.8559, 0.1625, 0.6421], ["O", 0.5329, 0.671, 0.6404], ["O", 0.182, 0.4602, 0.7854], ["B", 0.7581, 0.936, 0.8895], ["Si", 0.1489, 0.7715, 0.929], ["Si", 0.0828, 0.2677, 0.3718], ["Si", 0.4971, 0.0149, 0.6014], ["O", 0.3072, 0.8313, 0.3037], ["Si", 0.9959, 0.9699, 0.8432], ["O", 0.5536, 0.2055, 0.1186], ["O", 0.9765, 0.5079, 0.8321]]}, "structure_after_r2scan": {"lattice_angstrom": [[11.667, -0.296, 0.142], [-0.296, 12.357, -0.068], [0.142, -0.068, 12.505]], "sites_fractional": [["O", 0.6093, 0.0895, 0.6819], ["B", 0.2381, 0.8027, 0.3817], ["O", 0.6846, 0.3266, 0.0857], ["O", 0.8723, 0.9558, 0.8821], ["B", 0.2457, 0.5143, 0.0309], ["O", 0.3857, 0.4411, 0.3017], ["B", 0.301, 0.0142, 0.7144], ["O", 0.331, 0.5495, 0.9594], ["O", 0.0882, 0.7322, 0.0427], ["B", 0.7952, 0.414, 0.6559], ["O", 0.5601, 0.9503, 0.5277], ["O", 0.4786, 0.8677, 0.9794], ["O", 0.8811, 0.1484, 0.5409], ["O", 0.2768, 0.7772, 0.4795], ["O", 0.7246, 0.3294, 0.6161], ["O", 0.4107, 0.3245, 0.4756], ["O", 0.2697, 0.499, 0.135], ["O", 0.9837, 0.9496, 0.3013], ["Si", 0.0169, 0.8741, 0.3983], ["Si", 0.1004, 0.9198, 0.6175], ["O", 0.2928, 0.9582, 0.0604], ["O", 0.9973, 0.939, 0.7036], ["O", 0.8278, 0.2632, 0.2826], ["O", 0.5834, 0.685, 0.0091], ["O", 0.6309, 0.8403, 0.6611], ["B", 0.8733, 0.4383, 0.848], ["Si", 0.78, 0.4233, 0.0644], ["O", 0.0342, 0.2858, 0.4825], ["B", 0.674, 0.8406, 0.2571], ["B", 0.5754, 0.9424, 0.2231], ["O", 0.0727, 0.1457, 0.329], ["Si", 0.4208, 0.4857, 0.8833], ["O", 0.6899, 0.8173, 0.4804], ["B", 0.0252, 0.7022, 0.125], ["Si", 0.2373, 0.0691, 0.0976], ["O", 0.1364, 0.4961, 0.9936], ["O", 0.3549, 0.6461, 0.2689], ["Si", 0.5829, 0.5605, 0.0438], ["O", 0.2583, 0.4819, 0.4737], ["Si", 0.3216, 0.3886, 0.4057], ["O", 0.2903, 0.0705, 0.8079], ["O", 0.8039, 0.1216, 0.7285], ["O", 0.5637, 0.7564, 0.8195], ["Si", 0.1075, 0.5197, 0.8675], ["O", 0.8027, 0.4195, 0.764], ["Si", 0.7939, 0.5023, 0.4639], ["O", 0.1232, 0.8021, 0.3635], ["B", 0.2473, 0.3553, 0.8242], ["O", 0.4541, 0.5564, 0.7801], ["B", 0.6986, 0.0696, 0.7451], ["Si", 0.4803, 0.2153, 0.4603], ["O", 0.4059, 0.9757, 0.687], ["O", 0.95, 0.2562, 0.6624], ["O", 0.0364, 0.3502, 0.2791], ["O", 0.7068, 0.8612, 0.9511], ["Si", 0.3491, 0.8475, 0.0245], ["B", 0.5644, 0.763, 0.7126], ["O", 0.843, 0.4887, 0.5851], ["O", 0.5375, 0.4781, 0.9489], ["O", 0.2707, 0.7946, 0.9297], ["O", 0.902, 0.1067, 0.1937], ["O", 0.0575, 0.9483, 0.5002], ["O", 0.8764, 0.4262, 0.1555], ["B", 0.643, 0.2346, 0.1328], ["Si", 0.1918, 0.1361, 0.871], ["O", 0.6757, 0.4267, 0.4616], ["O", 0.7411, 0.7631, 0.2885], ["O", 0.1241, 0.6496, 0.8495], ["Si", 0.7803, 0.7503, 0.4115], ["O", 0.1357, 0.794, 0.6217], ["O", 0.3599, 0.3668, 0.8546], ["B", 0.6707, 0.3332, 0.5195], ["Si", 0.9027, 0.3777, 0.2709], ["B", 0.4464, 0.5949, 0.6804], ["O", 0.9083, 0.7967, 0.4327], ["O", 0.1107, 0.0429, 0.1484], ["O", 0.2249, 0.1457, 0.9951], ["O", 0.0685, 0.0706, 0.86], ["O", 0.4958, 0.0109, 0.2], ["O", 0.7684, 0.6257, 0.4445], ["O", 0.6775, 0.9525, 0.2798], ["B", 0.8162, 0.1748, 0.2147], ["Si", 0.4518, 0.1323, 0.2192], ["O", 0.614, 0.2435, 0.4811], ["B", 0.291, 0.5499, 0.5547], ["Si", 0.379, 0.5313, 0.2105], ["O", 0.9685, 0.6754, 0.2042], ["O", 0.7134, 0.5346, 0.0693], ["O", 0.5003, 0.5392, 0.1473], ["Si", 0.5835, 0.7943, 0.9413], ["O", 0.2101, 0.9973, 0.6485], ["O", 0.2258, 0.2994, 0.3681], ["O", 0.3906, 0.5338, 0.6044], ["O", 0.4406, 0.1264, 0.5493], ["O", 0.0667, 0.8562, 0.8787], ["O", 0.1883, 0.2575, 0.824], ["O", 0.6835, 0.0004, 0.8293], ["O", 0.8371, 0.4074, 0.9479], ["B", 0.6264, 0.8674, 0.5545], ["B", 0.9641, 0.234, 0.5526], ["B", 0.3414, 0.7466, 0.2277], ["Si", 0.0172, 0.0623, 0.2429], ["O", 0.4602, 0.1646, 0.3431], ["O", 0.2212, 0.6295, 0.5907], ["O", 0.347, 0.7606, 0.12], ["O", 0.5744, 0.8312, 0.1965], ["O", 0.7149, 0.1566, 0.1636], ["O", 0.3202, 0.131, 0.1826], ["O", 0.8763, 0.4578, 0.37], ["B", 0.2103, 0.7339, 0.5635], ["B", 0.8662, 0.1707, 0.6508], ["O", 0.4997, 0.6912, 0.6508], ["O", 0.193, 0.4473, 0.7955], ["B", 0.7559, 0.9404, 0.8866], ["Si", 0.1372, 0.7584, 0.9209], ["Si", 0.0915, 0.2705, 0.3634], ["Si", 0.5054, 0.035, 0.6133], ["O", 0.312, 0.8272, 0.2972], ["Si", 0.9998, 0.9569, 0.8322], ["O", 0.5272, 0.218, 0.1461], ["O", 0.9789, 0.4875, 0.8341]]}, "run_times": ["r²SCAN and HSE06 on the channel in our DFT code, 2 runs (3 to 12 atoms): 17 to 235 s each on 16 vCPUs (AMD EPYC, Intel Xeon).", "melt, quench and vibrations of the glass with PET-MAD, 6 runs (121 atoms): 1,122 to 1,188 s each on 4 vCPUs (Intel Xeon).", "r²SCAN relaxation of the glass in our DFT code, 6 runs (121 atoms): 136 to 361 s each on 16 vCPUs (AMD EPYC, Intel Xeon).", "levels of the glass in our DFT code, once with HSE06 and twice with dielectric-dependent PBE0, 6 runs (121 atoms): 180 to 384 s each on 16 vCPUs (AMD EPYC, Intel Xeon).", "melt and quench of the film with PET-MAD, 16 runs (177 atoms): 1,316 to 3,251 s each on 4 vCPUs (AMD EPYC, Intel Xeon).", "relaxation of the sheet on the film with PET-MAD and D3, 16 runs (213 atoms): 492 to 1,033 s each on 4 vCPUs (AMD EPYC, Intel Xeon).", "r²SCAN+rVV10 relaxation of the stack in our DFT code, 16 runs (213 atoms): 92 to 293 s each on 16 vCPUs (AMD EPYC, Intel Xeon)."]}